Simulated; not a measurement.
{"formula": "Ga2CrCl8", "space_group": "C2/m", "property": "magnetic ground state among collinear orders", "method": {"name": "r²SCAN+U+rVV10 (U = 1 eV on Cr)", "program": "dft", "known_error": "On oxides and halides with a U in our tests, it told rightly whether a magnet has a net moment or is an antiferromagnet in 158 of 184, missed measured ordered moments by 0.3 μB on average, and gave an order to 10 of 11 that really have none. Its competing phases and elements may have used any of our builds. Put on one zero, their energies agreed within 0.13 meV per atom in nine of ten, but about one magnetic run in fifty ended in another state."}, "notes": ["The moments are spins alone, and a site's is that within a sphere whose radius is about 0.4 of its atom's shortest bond.", "In our tests on five chlorides and bromides, the gap in r²SCAN with a U was up to 1.5 eV too narrow."], "caution": "Some of these results are doubtful; see the notes after them.", "structure": {"cell": {"a": 12.73, "b": 7.494, "c": 6.018, "beta": 90.07}, "sites": [["Ga", "4i", 0.1833, 0, 0.6269], ["Cr", "2a", 0, 0, 0], ["Cl", "4i", 0.1786, 0, 0.2673], ["Cl", "4i", 0.3409, 0, 0.7444], ["Cl", "8j", 0.0848, 0.2204, 0.7685]], "relaxed_in": "r²SCAN+U+rVV10 (U = 1 eV on Cr)", "starting_structure": "a calculated one from the Alexandria database"}, "values": {"magnetic_order": "antiferromagnetic", "kind_of_order_is_decided_in_this_method": true, "net_moment_μB_per_formula_unit": 0.0, "site_moments_μB": {"Cr": [3.47, -3.47]}, "list_of_orders": [{"order": "the ground state's order (spins opposed in all of the Cr–Cr pairs at 6.02 Å and none at 7.39 Å)", "energy_meV_per_magnetic_atom": -0.7}, {"order": "spins opposed in all of the Cr–Cr pairs at 6.02 Å and half at 7.39 Å", "energy_meV_per_magnetic_atom": -0.5}, {"order": "spins opposed in all of the Cr–Cr pairs at 6.02 Å and all at 7.39 Å", "energy_meV_per_magnetic_atom": -0.3}, {"order": "parallel spins", "energy_meV_per_magnetic_atom": 0}]}, "ground_state": {"method": "r²SCAN+U+rVV10", "program": "dft", "energy_above_hull_meV_per_atom": 0}, "notes_on_the_results": {"notes": ["By their coarse meshes of k-points, the list's energies can be several meV off.", "The lowest orders that were compared lie within 1 meV per magnetic atom of each other, so in this method the crystal would order only below about 10 K, if at all, unless other pairs of spins couple more strongly.", "The crystal's relaxation moved far from the starting structure.", "Spins are opposed in all of the Cr–Cr pairs at 6.02 Å and in none at 7.39 Å. The spins form alternating (001) layers, 6.0 Å apart. With its spins parallel, the net moment is 4.00 μB per formula unit, which counts the spin outside the spheres too.", "This is the lowest state found from ten collinear starts. The list's distances and energies, per Cr, are from rougher runs with fewer k-points, on the structure relaxed from parallel spins. With the full k-points, and relaxed only where that promised a gain, this state lies 0.7 meV per Cr below parallel spins. Relaxing this order promised next to no gain, so its structure is the one to which the parallel start relaxed. The list leaves out further states, from +0.2 up.", "The electrons with a U may settle in several states, and this is the lowest that a search found in this cell."]}}